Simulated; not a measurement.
{"formula": "Al2Se3", "space_group": "Cc", "property": "point defect", "of": {"defect": "interstitial Al"}, "method": {"name": "HSE06 supercell at one k-point, with the atoms held where r²SCAN+rVV10 left them after a search in PBEsol, and corrected for its size", "program": "VASP 6.6.1, with our DFT code for the band gap and the permittivities, and pydefect 0.10.1 for the correction"}, "notes": ["Charges from +3 to −1 were calculated, in a supercell of 50 atoms whose images lie 10.8 Å apart. There, at one mean-value k-point, away from Γ, VASP relaxed 15 defect structures with PBEsol, and then, with r²SCAN+rVV10, the best at each charge that the defect held. A relaxation stops, often at its first step in the second functional, once it is predicted to gain under 4 meV more in the first or 8 meV in the second, and that gain is counted. One that runs out of steps may have up to 50 meV left. The size correction (after Kumagai and Oba) uses a static permittivity of 7.6 to 8.9 by axis.", "Only its likeliest places were calculated, so a lower one may have been missed. Only the nearest neighbours are listed, so longer bonds may be left out.", "The remaining notes are on the crystal's structure and ground state.", "A crystal with this formula and space group has been made, but this one began from another, predicted structure, and needn't have the same arrangement of atoms.", "The gap in r²SCAN+rVV10 is typically 20 to 30% too narrow, by our tests."], "caution": "Some of these results are doubtful; see the notes after them.", "structure": {"cell": {"a": 6.68, "b": 11.725, "c": 6.656, "beta": 108.64}, "sites": [["Al", "4a", 0, 0.0847, 0], ["Al", "4a", 0.0314, 0.2525, 0.5026], ["Se", "4a", 0.1352, 0.4152, 0.3644], ["Se", "4a", 0.1457, 0.2542, 0.8877], ["Se", "4a", 0.1586, 0.0792, 0.3837]], "relaxed_in": "r²SCAN+rVV10", "starting_structure": "a calculated one from the Alexandria database"}, "values": {"host_band_gap_eV": 2.97, "stable_charges": [3, 1, -1], "further_charges_may_be_stable": true, "transition_levels": [{"charges": "+3/+1", "above_valence_band_eV": 1.28, "below_conduction_band_eV": 1.69}, {"charges": "+1/-1", "above_valence_band_eV": 2.64, "below_conduction_band_eV": 0.32}]}, "ground_state": {"method": "r²SCAN+rVV10", "program": "our DFT code", "energy_above_hull_meV_per_atom": 5, "magnetic_order": "none"}, "notes_on_the_results": {"notes": ["VASP then ran HSE06 on five of the defect's structures and on the perfect cell, with the atoms held. Those are the states that were stable in r²SCAN or might become so, and the hybrid hasn't tested any other charge. The valence-band top is the perfect cell's highest level, moved by r²SCAN's step from its k-point to the true top, and the gap of 3.0 eV is HSE06's by our DFT code.", "As the Fermi level rises through the gap, the defect's charge goes from +3 to +1, then −1. (+3/+1) lies 1.28 eV above the valence-band top and 1.69 eV below the conduction-band bottom. It takes more than one electron at once (negative U), and there the charge +2 lies 0.26 eV higher. (+1/−1) lies 2.64 eV above the valence-band top and 0.32 eV below the conduction-band bottom. It takes more than one electron at once, but there the charge 0 lies 0.02 eV higher, so near that a negative U isn't shown.", "Counting from the valence-band top, the study from r²SCAN+rVV10's energies, in the same gap, has (+3/+1) at 1.27 eV; (+1/0) at 2.61 eV; (0/−1) at 2.68 eV.", "At a charge of +3, it has 4 Se at 2.38 to 2.45 Å. At a charge of +1, it has 3 Se at 2.42 to 2.48 Å and 3 Al at 2.76 to 2.89 Å. At a charge of −1, it has 3 Se at 2.43 to 2.61 Å and 3 Al at 2.53 to 2.70 Å.", "HSE06 often makes so wide a gap too narrow, by a few tenths of an eV or, in the widest, by over 2 eV, so levels may lie further from one edge or both than is given, and one just inside the true gap may be missed.", "The remaining notes are on the crystal's structure and ground state.", "The crystal lies 5 meV per atom above another structure of this formula, one built by analogy with a form of GaCrSe₃, in space group Pnma."], "on_the_method": {"known_error": "This sort of defect wasn't checked systematically, but donors' levels deeper than 0.1 eV were 0.3 eV from measured ones on average, and anion vacancies' 0.5 eV."}}, "run_times": {"this_property": ["Our DFT code, r²SCAN single point, 2 runs (10 atoms): 12 s (36 k-points) and 28 s (180 k-points) on 4 vCPUs (AMD EPYC).", "Our DFT code, r²SCAN single point with band energies (10 atoms, 36 k-points, bands at 97 k-points): 10 s on 16 vCPUs (AMD EPYC).", "Our DFT code, r²SCAN single point with band energies, 2 runs (10 atoms): 12 s (36 k-points, bands at 11 k-points) and 21 s (80 k-points, bands at 4 k-points) on 4 vCPUs.", "Our DFT code, HSE06 single point (10 atoms, 36 k-points): 47 s on 16 vCPUs (Intel Xeon).", "Our DFT code, r²SCAN DFPT Γ-point phonons, permittivity and Born charges with their ground state (10 atoms, 4×4×4 k-mesh, further k-points of its own for the field's response): 72 s on 16 vCPUs (Intel Xeon).", "pydefect, finite-size charge corrections, 21 runs: 2 to 3 s each on 4 vCPUs (AMD EPYC), summing to 48 s.", "Its runs, timed or not, include those on the perfect crystal, and the semilocal search for the defect's structures."]}}